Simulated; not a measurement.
{"formula": "Ca2MgWO6", "space_group": "P2_1/c", "property": "band gap", "method": {"name": "HSE06, without phonons or spin–orbit coupling, but for the values that name the coupling", "program": "dft", "known_error": "In our tests on 35 oxides of early transition metals to which it gave over 4 eV, HSE06's gap was always wider than the measured one, mostly an edge of absorption, by 1.0 eV on average."}, "notes": ["HSE06's band edges were sought on its k-mesh, at points where the ground state's bands lie at or near their edges, and where its own levels pointed to a narrower gap. So a place that symmetry doesn't fix is usually taken from those bands, and is only rough.", "The change that spin–orbit coupling makes to the gap is from HSE06 made self-consistent with it.", "Coordinates of k are in the reciprocal axes of the conventional cell."], "structure": {"cell": {"a": 5.402, "b": 5.555, "c": 9.397, "beta": 124.95}, "sites": [["Ca", "4e", 0.2364, 0.0508, 0.7479], ["Mg", "2a", 0, 0, 0], ["W", "2d", 0.5, 0, 0.5], ["O", "4e", 0.1701, 0.1953, 0.4564], ["O", "4e", 0.2591, 0.7162, 0.451], ["O", "4e", 0.3481, 0.0276, 0.2595]], "relaxed_in": "r²SCAN", "starting_structure": "a measured one from the Crystallography Open Database"}, "values": {"band_gap_eV": 4.87, "gap_type": "indirect", "valence_top_at": "near k = (0.39, 0, −0.6)", "conduction_bottom_at": "Γ", "least_direct_gap_eV": 4.96, "least_direct_gap_at": "Γ", "band_gap_with_spin_orbit_eV": 4.8, "least_direct_gap_with_spin_orbit_eV": 4.86}, "ground_state": {"method": "r²SCAN", "program": "dft", "energy_above_hull_meV_per_atom": 0, "band_gap_eV": 3.83, "band_gap_with_spin_orbit_eV": 3.75, "magnetic_order": "none"}, "run_times": {"this_property": ["HSE06 single point with band energies, 2 runs (20 atoms): 23 s (18 k-points, bands at 1 k-point) and 54 s (24 k-points, bands at 4 k-points) on 16 vCPUs (AMD EPYC).", "HSE06+SOC single point with band energies (20 atoms, 18 k-points, bands at 1 k-point): 4.3 min on 16 vCPUs (AMD EPYC).", "Together these used 89 vCPU-minutes."]}}